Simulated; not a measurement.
{"formula": "YScPd2", "space_group": "P4/mmm", "property": "optical response and colour of a metal", "method": {"name": "r²SCAN", "program": "dft", "known_error": "In our tests on 21 metals, its reflectance near 633 nm missed the measured one by 4 percentage points in the median, but by 19 to 28 in copper, TiN and AuAl₂, and in an earlier test by 38 in VN."}, "notes": ["The spectrum is that of independent particles, without local fields or spin–orbit coupling. The free electrons' damping isn't calculated, but taken as 0.1 eV. The transitions between bands are smeared by 0.1 eV, and their lifetimes, which would smooth peaks and dips, are left out.", "A reflectance is a flat surface's at normal incidence, and the colour is that of its mirror reflection in daylight. They and ε are means over polarisations. The film is free-standing and has that mean ε, and the sunlight is AM1.5G. The sphere is far smaller than the wavelength, and a value for a range is a mean over photon energy. The dip is the lowest clear local minimum from 390 to 750 nm, and its place is only rough.", "The lowest plasmon is taken as the first energy at which ε₁ rises through zero with an ε₂ under 2, or under 5 if that zero is sharp. The strongest peak of energy loss can lie far higher. Over 8 eV ε₁ often grazes zero, so the plasmon can be many eV wide, and another zero could have counted. Its energy hasn't been tested against measurement."], "values": {"unscreened_plasma_energy_of_free_electrons_eV": 6.17, "polarisation_of_plasmon_and_onset": "none, as they are those of the mean ε", "lowest_plasmon_eV": 10.9, "interband_onset_eV": null, "reflectance_percent": {"450 nm": 30, "550 nm": 45, "633 nm": 61, "650 nm": 63}, "permittivity_at_633_nm": {"ε1": -6.3, "ε2": 7.4}, "dip_in_reflectance": {"wavelength_nm": 400, "reflectance_percent": 21}, "interband_ε2": {"0.5 eV": 16, "0.75 eV": 6.0, "1 eV": 8.8, "1.25 eV": 14, "1.5 eV": 13, "2 eV": 6.6, "3 eV": 4.3, "5 eV": 10}, "plasmonic_quality_−ε1/ε2_at_633_nm": 0.86, "colour_CIELAB": {"L*": 74, "a*": 7, "b*": 20, "C*": 21}, "sunlight_absorbed_by_an_opaque_piece_percent": 39, "daylight_through_a_10_nm_film_percent": 53, "width_of_hyperbolic_range_eV": 0.0, "absorption_of_a_small_sphere_in_water_um2_per_um3": {"400 to 700 nm": 32, "700 to 1350 nm": 6.9}, "mean_interband_ε2_from_800_to_2500_nm": 11}, "structure": {"cell": {"a": 3.388, "c": 6.835}, "sites": [["Y", "1a", 0, 0, 0], ["Sc", "1b", 0, 0, 0.5], ["Pd", "2h", 0.5, 0.5, 0.2739]], "relaxed_in": "r²SCAN", "starting_structure": "a calculated one from the Alexandria database"}, "ground_state": {"method": "r²SCAN", "program": "dft", "energy_above_hull_meV_per_atom": 29, "magnetic_order": "none"}, "notes_on_the_results": {"notes": ["The mean ε₁ first rises through zero at 2.71 eV, but with an ε₂ of 5.4 that is too damped to count as a plasmon. The lowest zero that is sharp, or has little loss, is the plasmon at 10.90 eV.", "Up to 8 eV, the mean ε₂ of the transitions between bands has local peaks of 15 at 1.4 eV and 13 at 4.6 eV. It is already over 1 at 0.3 eV, the lowest energy that is looked at, so no onset is given. A clear window, in which it stays under 1 just above the plasmon, is looked for only where the plasmon lies under 5 eV.", "At 633 nm, depending on the polarisation, it reflects 60% across c and 63% along c, a contrast of 3 points.", "Between 0.5 and 5 eV, a small sphere of it in water absorbs with its most prominent peak at 2.28 eV, where its cross-section for each volume is 39 μm² per μm³ and ε is −2.5 + 6.0i for the polarisation that absorbs most. By 5 eV that cross-section has risen further, to 49. The sphere's plasmon needs ε₁ near −3.5 and a small ε₂.", "From 4.68 eV to 4.91 eV, ε₁ is negative for one polarisation and positive for another, and that is the widest of several such stretches. But to count as hyperbolic it has to be larger in size than ε₂ in both, and no such range is 0.05 eV wide. Within that stretch it comes nearest at 4.81 eV, where ε is −1.4 + 12i across c and 1.4 + 12i along c."]}, "run_times": {"this_property": ["r²SCAN single point with independent-particle optics (4 atoms, 810 k-points, 405-point k-mesh for the optics, 76 bands, k·p interpolation between the k-points): 31 s on 4 vCPUs (AMD EPYC)."]}}